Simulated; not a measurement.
{"property": "charge levels of a point defect", "host": "monoclinic ZrO₂", "formula": "ZrO2", "space_group": "P2_1/c", "defect": "In on a site of Zr", "symbol": "In_Zr", "method": "The defects' values and the gaps are calculated by DFT, and not measured. The main ones are the hybrid HSE06's, with PBE0's and r²SCAN's beside them where those were obtained. The program is the DFT code, a plane-wave PAW code, at 420 eV, with one mean-value k-point in each supercell. In every functional the cell is held at r²SCAN's lattice, and the host's sites and the distances between them are r²SCAN's. At each charge r²SCAN relaxed many starts in the small cell (sites, bonds made or broken, spins and random moves), and the best of those in the main cell. HSE06 then relaxed the best few at the charges that might be stable, with further starts where a carrier might settle on one atom. PBE0, whose gap is wider, relaxed HSE06's lowest states again. Charged cells have Kumagai and Oba's correction (Phys. Rev. B 89, 195205), by our own code, with the static permittivity. Band edges are the perfect crystal's in the same functional, a hybrid's from a coarse mesh plus r²SCAN's change to a fine one, and they aren't shifted to the measured gap. As a check of the size, r²SCAN's lowest structures were relaxed again in the large cell. There is no spin–orbit coupling, dispersion term or vibrational energy. Each run's spin is collinear and fixed. Open shells with no net spin were tried only on dangling bonds in a covalent crystal, or where some moments had turned over by themselves. Holes on separate anions were mostly tried only with parallel spins, so their net spin is undecided.", "known_error": "Against 60 measured levels of pairs, most of them in Si and none a deep one in an oxide, this method's HSE06 missed by 0.09 eV on average and by at most 0.42, so close levels or spins may be in the wrong order, and 14 of the 60 came out metastable or at or beyond a band's edge. Against 18 measured binding energies HSE06 missed by 0.21 eV on average and by at most 0.74, nearly always binding too strongly. Other functionals' values weren't checked against measurements. Levels in wide-gap oxides and nitrides are probably less sure, since they move with the share of exact exchange. The large cell moved about 95% of r²SCAN's levels and bindings by 0.09 eV or less, though it tends to move a layered host's further. Searching 61 defects again, with three times the random moves, found a lower state in HSE06 for 5 of them, by 0.2 to 0.5 eV, and at 7 of 183 stable charges.", "definitions": "Each charge has the lowest sites, shape and spin that were found for it, so a level may join states on unlike sites. Levels are thermodynamic. Stable charges, structures and unlabelled values are HSE06's. A level at or just beyond an edge is of a localised state, and may lie inside the real gap, above all where HSE06's is too narrow. Another functional's values are for the same charges, from its own valence band, and may lie outside its own gap. They're left out where no such state was obtained in it, or its lowest isn't counted. A state isn't counted if a carrier has over 30% of its weight spread on the far half of the atoms, so shallow, hydrogen-like levels are missing, and such a donor or acceptor shows as charged across the gap. Nor is one in which the host breaks down at an extreme charge, by joining its anions with more holes than the parts bring or by further atoms leaving their sites, though most that have a milder charge's shape do count, as do most pairs with v_O at +2. Such states weren't searched in full. A state's energy is its cell's less the perfect cell's, with its electrons exchanged at the valence band's top and no reservoir for its atoms. Its nearest atoms are in Å from its middle. An atom's moment is the spin in its share of the cell, which can be a neighbour's dangling bond's. A small v is a vacancy.", "notes_with_values_in_HSE06_unless_they_name_another_method": ["Some of these results are doubtful; see the notes after them."], "band_gap_eV": {"HSE06": 5.21, "PBE0": 5.97, "r2SCAN": 4.16}, "stable_charges_in_HSE06": [1, 0, -1], "charge_transition_levels": [{"transition": "(+1/0)", "above_valence_band_eV": {"HSE06": 0.41, "PBE0": 0.8}, "below_conduction_band_in_HSE06_eV": 4.79}, {"transition": "(0/-1)", "above_valence_band_eV": {"HSE06": 0.59, "PBE0": 0.97, "r2SCAN": 0.08, "r2SCAN_in_the_large_cell": 0.06}, "below_conduction_band_in_HSE06_eV": 4.62}], "states": [{"method": "HSE06", "charge": 1, "stable_for_fermi_levels_eV": [0.0, 0.41], "net_spin_μB": 2, "structure": "One In lies on a 7-fold site of Zr, with 7 O at 2.08 to 2.52 Å. Its largest moments, in μB, are 0.86 on O, 0.65 on O and 0.29 on O.", "energy_eV": {"HSE06": -1407.455}, "of_which_Kumagai_Oba_correction_eV": 0.036, "nearest_atoms": ["In 0.00 0.00 0.00", "O -1.87 -0.86 -0.35", "O 0.64 -1.39 1.45", "O 1.41 1.30 -1.02", "O 1.06 -1.47 -1.25", "O -1.30 1.69 0.61", "O 1.03 1.23 1.70", "O -0.88 0.84 -2.21", "O -0.51 1.54 -4.40"], "next_state_found": {"method": "HSE06", "higher_by_eV": {"HSE06": 0.08}, "net_spin_μB": 2, "structure": "One In lies on a 7-fold site of Zr, with 7 O at 2.11 to 2.56 Å. Its largest moments, in μB, are 0.84 on O, 0.61 on O and 0.34 on O."}}, {"method": "HSE06", "charge": 0, "stable_for_fermi_levels_eV": [0.41, 0.59], "net_spin_μB": 1, "structure": "One In lies on a 7-fold site of Zr, with 7 O at 2.09 to 2.50 Å. Its largest moments, in μB, are 0.66 on O and 0.28 on O.", "energy_eV": {"HSE06": -1407.042}, "of_which_Kumagai_Oba_correction_eV": 0, "nearest_atoms": ["In 0.00 0.00 0.00", "O -1.78 1.02 -0.43", "O -1.18 -1.63 0.66", "O 0.70 1.44 1.41", "O 1.49 -1.23 -1.05", "O 1.12 1.52 -1.28", "O 1.18 -1.18 1.67", "O -0.81 -0.78 -2.23", "O -0.42 -1.48 -4.43"], "next_state_found": {"method": "HSE06", "higher_by_eV": {"HSE06": 0.05}, "net_spin_μB": 1, "structure": "One In lies on a 7-fold site of Zr, with 7 O at 2.11 to 2.37 Å. Its largest moments, in μB, are 0.83 on O."}}, {"method": "HSE06", "charge": -1, "stable_for_fermi_levels_eV": [0.59, 5.21], "net_spin_μB": 0, "structure": "One In lies on a 7-fold site of Zr, with 7 O at 2.11 to 2.41 Å.", "energy_eV": {"HSE06": -1406.451}, "of_which_Kumagai_Oba_correction_eV": 0.114, "nearest_atoms": ["In 0.00 0.00 0.00", "O -1.77 1.10 -0.32", "O -1.18 -1.59 0.78", "O 0.73 1.46 1.45", "O -0.78 -0.74 -1.95", "O 1.62 -1.18 -0.99", "O 1.17 1.57 -1.23", "O 1.21 -1.15 1.74"]}], "search": {"charges_tried": [-3, -2, -1, 0, 1, 2], "r2SCAN_relaxations_in_the_small_cell": 188, "r2SCAN_relaxations_in_the_main_cell": 11, "HSE06_relaxations": 20}, "host_crystal": {"lattice": "relaxed in r²SCAN", "primitive_cell_Å": ["5.1540 0.0000 -0.0098", "0.0000 5.2256 0.0000", "-0.8618 0.0000 5.2606"], "atoms_Å": ["Zr 0.9036 0.2201 1.5249", "Zr 3.3885 5.0055 3.7259", "Zr 3.8195 2.8328 1.0956", "Zr 0.4727 2.3927 4.1552", "O -0.1904 3.8812 2.7459", "O 4.4826 1.3444 2.5049", "O 4.0516 1.2684 5.1352", "O 0.2405 3.9572 0.1156", "O 1.6574 0.8734 3.4432", "O 2.6348 4.3522 1.8076", "O 2.2039 3.4861 4.4379", "O 2.0883 1.7394 0.8129"], "static_permittivity_in_r2SCAN_xx_yy_zz": [22.5, 21.0, 16.8], "supercells": {"small": {"atoms": 72, "nearest_image_Å": 9.6}, "main": {"atoms": 144, "nearest_image_Å": 12.5, "matrix": [[-1, -2, -1], [1, -2, 1], [-2, 1, 1]], "k_point": [0.23, -0.23, 0.208]}, "large": {"atoms": 288, "nearest_image_Å": 16}}}, "notes_on_the_results": {"notes_with_values_in_HSE06_unless_they_name_another_method": ["In_Zr(+1) has a state in which atoms of the host have joined or left their sites to take the further holes, which isn't counted. It would lie under the less positive charges for a Fermi level below 0.94 eV. The state that is given lies 0.87 eV above it.", "In HSE06 the host traps a hole by itself, 0.17 eV from the band's edge, so a further one that a defect holds no more than 0.05 eV deeper isn't counted."]}, "run_times": ["search of many r²SCAN relaxations, four at a time, in the small cell, 6 runs (72 atoms): 326 to 840 s each on 16 vCPUs (AMD EPYC).", "r²SCAN relaxation, in the main cell, 12 runs: 39 to 531 s each on 8 vCPUs (AMD EPYC).", "HSE06 band edges, in the primitive cell (12 atoms): 15 s on 32 vCPUs (AMD EPYC).", "r²SCAN band edges, in the primitive cell, 2 runs (12 atoms): 4 to 33 s each on 32 vCPUs (AMD EPYC).", "HSE06 relaxation, in the main cell, 21 runs: 6 to 27 s each on one H100.", "r²SCAN relaxation, in the large cell, 5 runs: 4 to 11 s each on one H100.", "PBE0 relaxation, in the main cell, 5 runs: 5 to 16 s each on one H100.", "PBE0 band edges, in the primitive cell (12 atoms): 13 s on 32 vCPUs (AMD EPYC)."]}